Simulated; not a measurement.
{"formula": "AgSn4Te5", "space_group": "I4/mmm", "property": "optical response and colour of a metal", "method": {"name": "r²SCAN+rVV10", "program": "dft", "known_error": "In our tests on 21 metals, its reflectance near 633 nm missed the measured one by 4 percentage points in the median, but by 19 to 28 in copper, TiN and AuAl₂, and in an earlier test by 38 in VN."}, "notes": ["The spectrum is that of independent particles, without local fields or spin–orbit coupling. The free electrons' damping isn't calculated, but taken as 0.1 eV. The transitions between bands are smeared by 0.1 eV, and their lifetimes, which would smooth peaks and dips, are left out.", "A reflectance is a flat surface's at normal incidence, and the colour is that of its mirror reflection in daylight. They and ε are means over polarisations. The film is free-standing and has that mean ε, and the sunlight is AM1.5G. The sphere is far smaller than the wavelength, and a value for a range is a mean over photon energy.", "The lowest plasmon is taken as the first energy at which ε₁ rises through zero with an ε₂ under 2, or under 5 if that zero is sharp. The strongest peak of energy loss can lie far higher. Over 8 eV ε₁ often grazes zero, so the plasmon can be many eV wide, and another zero could have counted. Its energy hasn't been tested against measurement."], "values": {"unscreened_plasma_energy_of_free_electrons_eV": 3.44, "least_unscreened_plasma_energy_over_polarisations_eV": 3.31, "polarisation_of_plasmon_and_onset": "along c", "lowest_plasmon_eV": 14.88, "interband_onset_eV": null, "reflectance_percent": {"450 nm": 68, "550 nm": 70, "633 nm": 68, "650 nm": 68}, "permittivity_at_633_nm": {"ε1": -4.1, "ε2": 46}, "interband_ε2": {"0.5 eV": 20, "0.75 eV": 10, "1 eV": 12, "1.25 eV": 32, "1.5 eV": 46, "2 eV": 45, "3 eV": 15, "5 eV": 3.6}, "plasmonic_quality_−ε1/ε2_at_633_nm": 0.09, "colour_CIELAB": {"L*": 87, "a*": 0, "b*": 1, "C*": 1}, "sunlight_absorbed_by_an_opaque_piece_percent": 37, "daylight_through_a_10_nm_film_percent": 12, "width_of_hyperbolic_range_eV": 0.0, "absorption_of_a_small_sphere_in_water_um2_per_um3": {"400 to 700 nm": 9.7, "700 to 1350 nm": 2.1}, "mean_interband_ε2_from_800_to_2500_nm": 23}, "structure": {"cell": {"a": 4.39, "c": 31.055}, "sites": [["Ag", "2a", 0, 0, 0], ["Sn", "4e", 0, 0, 0.1976], ["Sn", "4e", 0, 0, 0.4036], ["Te", "2b", 0, 0, 0.5], ["Te", "4e", 0, 0, 0.0972], ["Te", "4e", 0, 0, 0.3003]], "relaxed_in": "r²SCAN+rVV10", "starting_structure": "a calculated one from the Alexandria database"}, "ground_state": {"method": "r²SCAN+rVV10", "program": "dft", "energy_above_hull_meV_per_atom": 31, "magnetic_order": "none"}, "notes_on_the_results": {"notes": ["The free electrons' plasma energy is 3.44 eV (3.3 across c and 3.7 along c). The plasmon is given for light polarised along c, where the crystal conducts best. That polarisation's ε₁ first rises through zero at 0.78 eV, but with an ε₂ of 10 that is too damped to count as a plasmon. The lowest zero that is sharp, or has little loss, is the plasmon at 14.88 eV.", "Up to 8 eV, the mean ε₂ of the transitions between bands has local peaks of 52 at 1.7 eV and 5.0 at 6.7 eV. For light polarised along c, the ε₂ of the transitions between bands is already over 1 at 0.3 eV, the lowest energy that is looked at, so no onset is given. A clear window, in which it stays under 1 just above the plasmon, is looked for only where the plasmon lies under 5 eV.", "At 633 nm, by axis, ε is −9.5 + 39i across c and 6.8 + 61i along c.", "Between 0.5 and 5 eV, a small sphere of it in water absorbs with its most prominent peak at 4.98 eV, where its cross-section for each volume is 141 μm² per μm³ and ε is −2.8 + 3.3i. The sphere's plasmon needs ε₁ near −3.5 and a small ε₂.", "From 1.73 eV to 1.99 eV, ε₁ is negative for one polarisation and positive for another. But to count as hyperbolic it has to be larger in size than ε₂ in both, and no such range is 0.05 eV wide. Within that stretch it comes nearest at 1.92 eV, where ε is −9.0 + 41i across c and 13 + 58i along c."]}, "run_times": {"this_property": ["r²SCAN+rVV10 single point with independent-particle optics (10 atoms, 200 k-points, 159 bands, k·p interpolation between the k-points): 1.8 min on 4 vCPUs (AMD EPYC)."]}}